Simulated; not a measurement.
{"formula": "SrCuInS3", "space_group": "P2_1/m", "property": "self-trapping of a carrier as a small polaron", "of": {"carrier": "hole"}, "method": {"name": "r²SCAN supercell at one k-point, searched from several distortions in PBEsol, with the carrier's self-interaction avoided by taking its energy from an orbital of the distorted, neutral cell and its forces from a run with a twentieth of it, and corrected for the cell's size", "program": "VASP 6.6.1, with our DFT code for the permittivities, and pydefect 0.10.1 for the correction", "known_error": "In 34 cases in oxides and halides, of which only three were free holes, it agreed with measurement on whether a carrier traps itself."}, "notes": ["The remaining notes are on the crystal's structure and ground state.", "r²SCAN puts Cu's and Ag's filled d levels too high, so such a compound's gap is typically 0.6 to 1.1 eV too narrow, and can close."], "caution": "Some of these results are doubtful; see the notes after them.", "values": {"trapping_energy_eV": null}, "structure": {"cell": {"a": 8.117, "b": 3.914, "c": 8.478, "beta": 104.28}, "sites": [["Sr", "2e", 0.1881, 0.25, 0.2435], ["Cu", "2e", 0.0696, 0.25, 0.5795], ["In", "2e", 0.667, 0.25, 0.1561], ["S", "2e", 0.1117, 0.25, 0.8631], ["S", "2e", 0.56, 0.25, 0.8422], ["S", "2e", 0.7754, 0.25, 0.4702]], "relaxed_in": "r²SCAN", "starting_structure": "a calculated one from the Open Quantum Materials Database"}, "ground_state": {"method": "r²SCAN", "program": "our DFT code", "energy_above_hull_meV_per_atom": 48, "magnetic_order": "none"}, "notes_on_the_results": {"notes": ["The supercell has 48 atoms, and its images lie 10.2 Å apart. In that cell, at one mean-value k-point, away from Γ, VASP relaxed seven starting distortions with PBEsol, and then with r²SCAN the lowest that stayed localised and the likeliest that didn't. In r²SCAN, at that k-point, the undistorted cell's highest filled orbital is 70% on Cu and 29% on S, counting only what lies within spheres about the atoms. The hole's level is the energy of the highest filled orbital of the distorted, neutral cell.", "The numbers below aren't settled, and the hole may not be trapped at all, since it is spread over many atoms, and bound only by the correction for the cell's size.", "A localised hole gains only 0.02 eV over a free one at the valence-band top, which is too little to tell whether it traps itself. Its level lies 0.31 eV above that edge, and the distortion costs 0.29 eV of that. In this small cell the hole is on the verge of spreading out, so these numbers are for the lowest-energy structure in which it stayed localised. The true polaron may be a little wider, with a slightly different energy, and its level's depth is less certain than usual.", "19% of its orbital is on one Cu, with 41% in all on three more Cu and 13% in all on two S nearby. The first Cu's 4 bonds to S, of 2.34 to 2.42 Å, change by between −0.10 and +0.06 Å.", "These energies already include pydefect's correction for the cell's small size, mostly for the ions' polarisation beyond it. It lowers the hole's energy by 0.16 eV and deepens its level by 0.32 eV, but those parts depend on the supercell, and only the totals belong to the crystal. The correction uses a high-frequency permittivity of 5.5 to 7.2 by axis, and a static permittivity of 12 to 21 by axis.", "Starting from a distortion around S didn't leave the hole there in PBEsol.", "Hopping barrier: 0.00 eV, too small to resolve, since the hole's energy is about as low at a hop's midpoint as at its ends. The hop that was calculated, between equivalent sites, moves the hole 2.48 Å, counted between the atoms that hold most of it. Tunnelling is left out. In our tests on holes in halides this method's barriers were on average 0.1 eV below measured ones, and at worst 0.3 below, and their order was no guide to the measured order."]}, "run_times": {"this_property": ["Our DFT code, r²SCAN single point (12 atoms, 36 k-points): 11 s on 4 vCPUs (Intel Xeon).", "Our DFT code, r²SCAN DFPT Γ-point phonons, permittivity and Born charges with their ground state (12 atoms, 80 k-points, further k-points of its own for the field's response): 91 s on 16 vCPUs (Intel Xeon).", "pydefect, finite-size charge corrections, 11 runs: 2 to 4 s each on 4 vCPUs (Intel Xeon), summing to 28 s."]}}